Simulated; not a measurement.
{"property": "hyperfine couplings of a paramagnetic defect, as ESR and ENDOR would see them", "host": "monoclinic HfO₂", "formula": "HfO2", "defect": "C on a site of O next to Nb on a site of Hf", "symbol": "C_O–Nb_Hf", "charge": 0, "spin_S": "1/2", "lies_on": "site 1 of O's 2 kinds (4 Hf at a mean 2.20 Å in the crystal)", "method": "Every coupling is calculated by DFT, and not measured, in the plane-wave PAW program VASP 6.6.1 (a patched build), with the tensors as in Szász, Hornos, Marsman and Gali (Phys. Rev. B 88, 075202). Each is under its method's name: the screened hybrid HSE06; DD-PBE0, an unscreened hybrid with a share of 1/ε∞ = 0.22 of exact exchange (with ε∞ from r²SCAN in our DFT code); the meta-GGA r²SCAN; or the GGA PBEsol. With less exact exchange a trapped carrier tends to spread further. The cell has 144 sites, on r²SCAN's lattice from our DFT code, with the Γ point alone, a cutoff of 400 eV and the PAW files C, Hf_sv, Nb_sv and O. The starting structure and the spin came from an earlier search over sites, shapes and spins, in r²SCAN and HSE06 in our DFT code. HSE06 relaxed it at that spin, aiming at forces under 0.05 eV/Å. Each method was then made self-consistent at that one structure and spin, from HSE06's orbitals. The contact term includes VASP's perturbative term for the core's polarisation at C, Nb and O, which VASP finds with a GGA's potential in every method. It leaves out the frozen core's polarisation at Hf. No quadrupole coupling is given for Hf, as the field gradient there depends too much on the PAW file or on spin–orbit coupling. The calculation is scalar-relativistic, with no spin–orbit coupling, and so has no g shift and no orbital term. It has no vibrations either. Nuclear spins, moments and abundances are from EasySpin's table, after Stone (IAEA INDC(NDS)-0658 and 0650).", "lab_check": "For transition-metal guests' own nuclei, the method missed its check against 28 measured couplings: HSE06's median error in a coupling's size was 39%, with 8 within 30%. DD-PBE0's was 39%, r²SCAN's 51% and PBEsol's 48%. Even the 16 d³ and d⁵ ions of V to Fe, which have little orbital moment, were all too small in size in HSE06, by 30 to 57%. The 5 d⁷ and d⁸ ions of Co, Ni and Cu, whose orbital term is left out, were all too large, by 15 to 216%. For nuclei other than transition-metal guests' own, the method passed its check against 73 measured couplings of 45 centres: HSE06's median error in a coupling's size was 7%, with 65 within 30%. DD-PBE0's was 7%, r²SCAN's 10% and PBEsol's 19%. HSE06's median error in 16 measured quadrupole couplings' sizes was 8%, and 58 of 71 centres had the point group of their source's model. Signs weren't checked, and many of the measured values were read from abstracts or from others' tables. Another 8 measured centres have no finished calculation.", "known_error": "In tests in HSE06 on a few centres, the largest coupling of the atom with the most spin changed by up to 7% in a cell twice as large (5 centres, in SiC, AlN, Si₃N₄ and HfO₂), by up to 3% with a higher cutoff and finer grids (9 centres), and by under 1% when relaxed further (10). In the first two of those tests, weaker couplings changed by up to 11% and 6%. All of those were at the Γ point. For five more centres in smaller cells of InGaZnO₄, In₂O₃ and ZnO, three of them at a mean-value point, the higher cutoff and finer grids changed none by over 4%. In narrower gaps the spin reaches further, and the errors are larger: for Se⁺ in Si, in PBEsol, 512 sites on a mesh changed the nearest Si's coupling by about 20%, and a weaker one by over a factor of two. Each PAW file was tested on a few small radicals or free ions, against all-electron X2C in PySCF in the same functional, with the coupling's operator by our own code. Each isotope below has VASP's error in a for the worst test with s-like spin, and for the worst with pure p or d spin, whose a comes from polarisation alone, where there was such a test. Those errors are percentages of the all-electron HSE06 value, and a positive one lies on the side away from zero. With p or d spin, much of r²SCAN's and PBEsol's difference from HSE06 in a is this error in the core's treatment, so b and the atoms' spins compare the functionals more fairly. The field gradients weren't tested in that way. Quadrupole couplings of B, Zn, Ga, Ge and In may be somewhat off. Searching 61 defects again, with three times the random moves, found a lower state at 7 of their 183 stable charges (4%).", "definitions": "Couplings are for H = S·A·I, with the state's whole spin S, and include the sign of the isotope's magnetic moment. The isotropic part a is the contact term. The axial part b is half of the dipolar principal value of largest size, so an axial tensor has a + 2b along its axis and a − b across it. At g = 2, 28.0 MHz splits a line by 1 mT. Vzz is the electric field gradient's principal value of largest size, and η is |Vxx − Vyy|/|Vzz|. In the methods other than HSE06, b and Vzz are from the principal values whose axes lie nearest to HSE06's. An atom's spin is the net spin, in electrons, of all the space that is nearer to it than to any other atom, so a vacancy's is shared among its neighbours. The parts by angular momentum are those within its PAW sphere, which misses much of a diffuse orbital and can take in some of a neighbour's. Places are in Å from the defect's middle. They and the axes are in the Cartesian frame of the primitive cell below. A small v is a vacancy.", "notes": ["In the search this charge was never the lowest, at any Fermi level in the gap, so it would be seen only out of equilibrium, as after light or irradiation."], "structure_in_HSE06": {"in_words": "One C lies on a 4-fold site of O, with 1 Nb at 2.00 Å, 3 Hf at 2.26 to 2.37 Å and 7 O at 2.53 to 2.90 Å. One Nb lies on a 7-fold site of Hf, with 6 O at 1.95 to 2.30 Å and 1 C at 2.00 Å. Those two atoms are 2.00 Å apart.", "atoms_as_element_x_y_z_spin": ["C -0.26 -0.71 -0.65 0.70", "Nb 0.26 0.71 0.65 -0.01", "O 1.40 2.14 -0.05 0.01", "O 1.94 -0.38 0.94 0.02", "O -1.29 1.75 1.59 0.00", "O 0.97 1.28 2.58 0.00", "O -0.88 1.72 -0.98 0.07", "Hf -1.97 -1.90 0.24 0.02", "O -0.83 -0.88 1.90 0.03", "Hf 0.68 -2.35 -1.97 0.00", "Hf -1.55 0.22 -2.40 0.07", "O -2.72 -1.27 -1.66 0.01", "O 0.02 -0.90 -3.39 0.02", "O -0.88 -3.49 -0.98 0.01", "O 1.42 -3.00 -0.07 0.03", "O 2.45 -1.32 -1.71 0.00"]}, "spin_on_all_atoms_by_element": {"HSE06": {"C": 0.7, "Hf": 0.1, "Nb": -0.01, "O": 0.22}, "DD-PBE0": {"C": 0.69, "Hf": 0.1, "Nb": -0.01, "O": 0.22}, "r²SCAN": {"C": 0.68, "Hf": 0.1, "Nb": -0.01, "O": 0.23}, "PBEsol": {"C": 0.62, "Hf": 0.11, "Nb": 0.0, "O": 0.27}}, "isotopes": {"¹³C": {"I": "1/2", "γ/2π_MHz/T": 10.708, "natural_abundance_percent": 1.07, "tests_on_radicals": {"with s-like spin": {"all_electron_a_in_HSE06_MHz": 288, "VASP's_error_percent": {"HSE06": 1, "r²SCAN": 9, "PBEsol": 5}}, "with pure p spin": {"all_electron_a_in_HSE06_MHz": 83.2, "VASP's_error_percent": {"HSE06": 5, "r²SCAN": 40, "PBEsol": 19}}, "VASP's_error_in_b_in_HSE06_percent": 3}}, "⁹³Nb": {"I": "9/2", "γ/2π_MHz/T": 10.452, "Q_barn": -0.32, "natural_abundance_percent": 100.0, "tests_on_radicals": {"with pure d spin": {"all_electron_a_in_HSE06_MHz": -672, "VASP's_error_percent": {"HSE06": -18, "r²SCAN": -32, "PBEsol": -20}}}}, "¹⁷⁷Hf": {"I": "7/2", "γ/2π_MHz/T": 1.728, "Q_barn": 3.37, "natural_abundance_percent": 18.6, "tests_on_radicals": {"with pure d spin": "none", "with s-like spin": {"all_electron_a_in_HSE06_MHz": 511, "VASP's_error_percent": {"HSE06": 10, "r²SCAN": 10, "PBEsol": 12}}, "VASP's_error_in_b_in_HSE06_percent": -7}}, "¹⁷O": {"I": "5/2", "γ/2π_MHz/T": -5.774, "Q_barn": -0.0256, "natural_abundance_percent": 0.038, "tests_on_radicals": {"with s-like spin": {"all_electron_a_in_HSE06_MHz": -275, "VASP's_error_percent": {"HSE06": 3, "r²SCAN": 15, "PBEsol": 6}}, "with pure p spin": {"all_electron_a_in_HSE06_MHz": -58.8, "VASP's_error_percent": {"HSE06": 5, "r²SCAN": 69, "PBEsol": 19}}, "VASP's_error_in_b_in_HSE06_percent": 2}}}, "about_the_shells": "No symmetry was imposed on the runs. The approximate point group has those of the crystal's operations that keep the nearby atoms within 0.07 Å (0.2 Å in a flexible network, if its bonds match), and the main spins and their couplings within 15%, in HSE06 or on a mesh if one was run. Spins and tensors are averaged over it, since the supercell and its k-point often have less symmetry than the defect. Where they split like nuclei by more than that, the group found is too low. A shell is the nuclei of one element that lie about as far from the defect's middle and whose principal values match within about 5% of the largest, by symmetry or by chance. Its values are their mean, and its place, neighbours and axis are those of one of them. Only the defect's own atoms, those with the most spin and the most strongly coupled are given, and none that lies nearly as close to the defect's image in the next cell. The values are for one frozen structure, whose spin can be gathered on fewer atoms than ESR finds. A real centre that hops or tunnels between like distortions shows their average, and one on another of the host's sites may differ.", "approximate_point_group": "C1", "shells": [{"nucleus": "¹³C", "count": 1, "role": "the defect's own and the one with the most spin in HSE06", "place_Å": "-0.26 -0.71 -0.65", "neighbours": "1 Nb at 2.00 Å and 3 Hf at 2.26 to 2.37 Å", "spin_on_each_atom": {"HSE06": 0.696, "DD-PBE0": 0.69, "r²SCAN": 0.68, "PBEsol": 0.624}, "spin_in_its_sphere_in_HSE06": {"s": 0.016, "p": 0.34}, "isotropic_a_MHz": {"HSE06": 31.8, "DD-PBE0": 30.4, "r²SCAN": 81.2, "PBEsol": 32.3}, "core's_part_of_a_in_HSE06_MHz": -68.8, "axial_b_MHz": {"HSE06": 56.9, "DD-PBE0": 56.7, "r²SCAN": 58.3, "PBEsol": 51.1}, "principal_values_in_HSE06_MHz": [146, -27.0, -23.4], "axis_of_b_in_HSE06": "-0.28 0.71 -0.65"}, {"nucleus": "⁹³Nb", "count": 1, "role": "the defect's own", "place_Å": "0.26 0.71 0.65", "from_the_nearest_atom_with_the_most_spin_Å": 2.0, "neighbours": "6 O at 1.95 to 2.30 Å and 1 C at 2.00 Å", "spin_on_each_atom": {"HSE06": -0.014, "DD-PBE0": -0.013, "r²SCAN": -0.01, "PBEsol": 0.0}, "spin_in_its_sphere_in_HSE06": {"s": -0.001, "p": -0.001, "d": -0.019}, "isotropic_a_MHz": {"HSE06": -35.9, "DD-PBE0": -35.3, "r²SCAN": -47.1, "PBEsol": -29.2}, "core's_part_of_a_in_HSE06_MHz": 1.2, "axial_b_MHz": {"HSE06": 5.79, "DD-PBE0": 5.81, "r²SCAN": 5.15, "PBEsol": 6.19}, "principal_values_in_HSE06_MHz": [-43.7, -39.7, -24.3], "axis_of_b_in_HSE06": "-0.09 0.99 -0.12", "quadrupole_coupling_eQVzz/h_MHz": {"HSE06": 99.6, "DD-PBE0": 100, "r²SCAN": 97.1, "PBEsol": 102}, "η_in_HSE06": 0.67}, {"nucleus": "¹⁷⁷Hf", "count": 1, "place_Å": "-1.55 0.22 -2.40", "from_the_nearest_atom_with_the_most_spin_Å": 2.37, "neighbours": "6 O at 2.03 to 2.25 Å and 1 C at 2.37 Å", "spin_on_each_atom": {"HSE06": 0.067, "DD-PBE0": 0.067, "r²SCAN": 0.065, "PBEsol": 0.062}, "spin_in_its_sphere_in_HSE06": {"s": 0.002, "p": 0.007, "d": 0.049}, "isotropic_a_MHz": {"HSE06": 73.6, "DD-PBE0": 72.4, "r²SCAN": 69.5, "PBEsol": 57.4}, "axial_b_MHz": {"HSE06": 11.9, "DD-PBE0": 12.0, "r²SCAN": 11.7, "PBEsol": 11.2}, "principal_values_in_HSE06_MHz": [97.5, 62.5, 60.9], "axis_of_b_in_HSE06": "0.59 -0.40 0.70"}, {"nucleus": "¹⁷O", "count": 1, "place_Å": "-0.88 1.72 -0.98", "from_the_nearest_atom_with_the_most_spin_Å": 2.53, "neighbours": "3 Hf at 2.14 to 2.24 Å and 1 Nb at 2.23 Å", "spin_on_each_atom": {"HSE06": 0.068, "DD-PBE0": 0.068, "r²SCAN": 0.068, "PBEsol": 0.074}, "spin_in_its_sphere_in_HSE06": {"s": 0.004, "p": 0.053}, "isotropic_a_MHz": {"HSE06": -29.0, "DD-PBE0": -28.3, "r²SCAN": -31.5, "PBEsol": -22.8}, "core's_part_of_a_in_HSE06_MHz": 8.62, "axial_b_MHz": {"HSE06": -11.0, "DD-PBE0": -11.1, "r²SCAN": -11.1, "PBEsol": -11.5}, "principal_values_in_HSE06_MHz": [-51.1, -18.3, -17.7], "axis_of_b_in_HSE06": "-0.39 0.90 -0.20", "quadrupole_coupling_eQVzz/h_MHz": {"HSE06": -1.56, "DD-PBE0": -1.58, "r²SCAN": -1.54, "PBEsol": -1.71}, "η_in_HSE06": 0.51}, {"nucleus": "¹⁷⁷Hf", "count": 1, "place_Å": "-1.97 -1.90 0.24", "from_the_nearest_atom_with_the_most_spin_Å": 2.26, "neighbours": "6 O at 2.03 to 2.28 Å and 1 C at 2.26 Å", "spin_on_each_atom": {"HSE06": 0.022, "DD-PBE0": 0.022, "r²SCAN": 0.02, "PBEsol": 0.023}, "spin_in_its_sphere_in_HSE06": {"s": 0.001, "p": 0.002, "d": 0.012}, "isotropic_a_MHz": {"HSE06": 29.5, "DD-PBE0": 29.4, "r²SCAN": 25.0, "PBEsol": 26.9}, "axial_b_MHz": {"HSE06": 4.45, "DD-PBE0": 4.46, "r²SCAN": 4.33, "PBEsol": 4.34}, "principal_values_in_HSE06_MHz": [38.4, 26.0, 24.1], "axis_of_b_in_HSE06": "0.93 0.24 -0.27"}, {"nucleus": "¹⁷O", "count": 1, "place_Å": "-0.83 -0.88 1.90", "from_the_nearest_atom_with_the_most_spin_Å": 2.61, "neighbours": "3 Hf at 2.12 to 2.26 Å and 1 Nb at 2.30 Å", "spin_on_each_atom": {"HSE06": 0.03, "DD-PBE0": 0.03, "r²SCAN": 0.031, "PBEsol": 0.035}, "spin_in_its_sphere_in_HSE06": {"s": 0.002, "p": 0.022}, "isotropic_a_MHz": {"HSE06": -16.0, "DD-PBE0": -15.8, "r²SCAN": -17.6, "PBEsol": -14.2}, "core's_part_of_a_in_HSE06_MHz": 3.54, "axial_b_MHz": {"HSE06": -4.75, "DD-PBE0": -4.8, "r²SCAN": -5.17, "PBEsol": -5.38}, "principal_values_in_HSE06_MHz": [-25.5, -11.3, -11.1], "axis_of_b_in_HSE06": "-0.45 0.20 0.87", "quadrupole_coupling_eQVzz/h_MHz": {"HSE06": -1.51, "DD-PBE0": -1.5, "r²SCAN": -1.46, "PBEsol": -1.47}, "η_in_HSE06": 0.49}, {"nucleus": "¹⁷O", "count": 1, "place_Å": "1.42 -3.00 -0.07", "from_the_nearest_atom_with_the_most_spin_Å": 2.9, "neighbours": "3 Hf at 2.04 to 2.15 Å", "spin_on_each_atom": {"HSE06": 0.027, "DD-PBE0": 0.027, "r²SCAN": 0.028, "PBEsol": 0.031}, "spin_in_its_sphere_in_HSE06": {"s": 0.001, "p": 0.019}, "isotropic_a_MHz": {"HSE06": -8.26, "DD-PBE0": -8.05, "r²SCAN": -9.55, "PBEsol": -6.35}, "core's_part_of_a_in_HSE06_MHz": 3.12, "axial_b_MHz": {"HSE06": -4.03, "DD-PBE0": -4.06, "r²SCAN": -4.32, "PBEsol": -4.36}, "principal_values_in_HSE06_MHz": [-16.3, -4.29, -4.17], "axis_of_b_in_HSE06": "-0.63 0.77 0.02", "quadrupole_coupling_eQVzz/h_MHz": {"HSE06": -0.68, "DD-PBE0": -0.65, "r²SCAN": -0.55, "PBEsol": -0.54}, "η_in_HSE06": 0.47}, {"nucleus": "¹⁷O", "count": 1, "place_Å": "1.94 -0.38 0.94", "from_the_nearest_atom_with_the_most_spin_Å": 2.73, "neighbours": "1 Nb at 2.03 Å and 2 Hf at 2.08 to 2.13 Å", "spin_on_each_atom": {"HSE06": 0.016, "DD-PBE0": 0.017, "r²SCAN": 0.017, "PBEsol": 0.019}, "spin_in_its_sphere_in_HSE06": {"s": 0.001, "p": 0.013}, "isotropic_a_MHz": {"HSE06": -6.5, "DD-PBE0": -6.37, "r²SCAN": -6.99, "PBEsol": -5.39}, "core's_part_of_a_in_HSE06_MHz": 2.03, "axial_b_MHz": {"HSE06": -2.92, "DD-PBE0": -2.95, "r²SCAN": -3.13, "PBEsol": -3.18}, "principal_values_in_HSE06_MHz": [-12.3, -3.92, -3.24], "axis_of_b_in_HSE06": "0.87 0.37 0.32", "quadrupole_coupling_eQVzz/h_MHz": {"HSE06": -1.76, "DD-PBE0": -1.72, "r²SCAN": -1.57, "PBEsol": -1.43}, "η_in_HSE06": 0.22}], "agreement_between_methods": {"about": "Each is against HSE06. The overlap is 1 − Σ|s − s′|/Σ(|s| + |s′|) over all atoms, and is 1 where their spins are the same. The counts and the mean are over the shells above that have a principal value of 5 MHz or more in HSE06, and the mean is of the changes' sizes, in the principal value whose axis lies nearest to that of HSE06's largest. DD-PBE0 has nearly HSE06's share of exact exchange in this host, so their agreement is little test.", "DD-PBE0": {"overlap_of_the_atoms'_spins": 0.99, "shells_with_the_same_sign_of_a": "8 of 8", "same_strongest_shell": true, "mean_change_in_the_largest_principal_value_percent": 1}, "r²SCAN": {"overlap_of_the_atoms'_spins": 0.98, "shells_with_the_same_sign_of_a": "8 of 8", "same_strongest_shell": true, "mean_change_in_the_largest_principal_value_percent": 14}, "PBEsol": {"overlap_of_the_atoms'_spins": 0.92, "shells_with_the_same_sign_of_a": "8 of 8", "same_strongest_shell": true, "mean_change_in_the_largest_principal_value_percent": 9}}, "host_crystal": {"space_group": "P2_1/c", "primitive_cell_Å": ["5.1136 0.0000 -0.0068", "0.0000 5.1816 0.0000", "-0.8647 0.0000 5.2237"], "supercell_matrix": [[-1, 2, -1], [1, 2, 1], [2, -1, -1]], "nearest_image_Å": 12.4}, "run_times": ["a rough start in PBEsol or PBEsol+U, an HSE06 relaxation, and the couplings in HSE06 and then in the three other methods, in VASP (144 atoms): 9,298 s on 16 vCPUs (AMD EPYC)."]}